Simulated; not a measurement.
{"formula": "(C4H10O2N)Cl·H2O", "space_group": "P1", "property": "effective masses", "method": {"name": "r²SCAN+rVV10 without spin–orbit coupling or phonons, as the bare bands' conductivity masses, averaged over each edge's carriers at 300 K", "program": "The DFT code and BoltzTraP2 26.3.1"}, "notes": ["A carrier's mass is the harmonic mean over directions.", "The distance to the next band is the least at one k-point, among the states within 0.1 eV of the edge.", "Values are capped at 50 mₑ. A heavier mass is only rough, and the interpolation's noise can make it far too light.", "Coordinates of k are in the reciprocal axes of the conventional cell.", "The remaining notes are on the crystal's structure and ground state.", "In a crystal of molecules, the gap in r²SCAN+rVV10 was typically 35 to 45% narrower than by G₀W₀ in our tests."], "structure": {"cell": {"a": 4.874, "b": 5.87, "c": 6.591, "alpha": 104.25, "beta": 92.43, "gamma": 95.29}, "sites": [["C", "1a", 0, 0, 0], ["C", "1a", 0.0424, 0.8897, 0.7714], ["C", "1a", 0.2434, 0.9758, 0.1403], ["C", "1a", 0.4457, 0.7383, 0.3303], ["H", "1a", 0.0592, 0.7019, 0.7487], ["H", "1a", 0.1346, 0.3302, 0.5545], ["H", "1a", 0.154, 0.3374, 0.9861], ["H", "1a", 0.2301, 0.9736, 0.7248], ["H", "1a", 0.3689, 0.6057, 0.409], ["H", "1a", 0.5236, 0.9034, 0.4422], ["H", "1a", 0.6062, 0.6734, 0.2276], ["H", "1a", 0.8139, 0.3292, 0.5386], ["H", "1a", 0.8077, 0.2918, 0.9542], ["H", "1a", 0.8106, 0.9222, 0.0483], ["H", "1a", 0.8668, 0.9117, 0.6725], ["H", "1a", 0.9667, 0.3257, 0.1957], ["O", "1a", 0.2124, 0.7777, 0.2042], ["O", "1a", 0.4444, 0.1206, 0.1841], ["O", "1a", 0.9726, 0.2942, 0.4554], ["N", "1a", 0.9802, 0.258, 0.0355], ["Cl", "1a", 0.5035, 0.4241, 0.7776]], "relaxed_in": "r²SCAN+rVV10", "starting_structure": "a measured one from the Crystallography Open Database"}, "values": {"electron_mass_mₑ": 10, "electron_masses_by_direction_mₑ": {"at 10° from [101]": 5.3, "at 23° from [10−1]": 16, "at 16° from the normal to the ac plane": 24}, "electron_density_of_states_mass_mₑ": 12, "effective_density_of_conduction_states_at_300_K_per_cm3": 1e+21, "conduction_bottom_at": "near k = (−0.42, 0.35, 0.01)", "distance_to_the_next_conduction_band_eV": 0.74, "hole_mass_mₑ": 18, "hole_masses_by_direction_mₑ": {"at 9° from [11−1]": 7.7, "at 21° from [101]": 37, "at 14° from [1−1−1]": "over 50"}, "hole_density_of_states_mass_mₑ": 22, "effective_density_of_valence_states_at_300_K_per_cm3": 2.5e+21, "valence_top_at": "zone-boundary point k = (0, 0, 0.5)", "distance_to_the_next_valence_band_eV": 0.09}, "ground_state": {"method": "r²SCAN+rVV10", "program": "dft", "energy_above_hull_meV_per_atom": 123, "magnetic_order": "none"}, "notes_on_the_results": {"notes": ["Holes, whose edge lies at the zone-boundary point k = (0, 0, 0.5): 7.66 mₑ at 9° from [11−1], 37.4 at 21° from [101] and 130 at 14° from [1−1−1], with a harmonic mean of 18.2. Their density-of-states mass, with all bands and valleys, is 21.7 mₑ. At the edge's own wavevector, the next band lies 0.23 eV lower. Among the states within 0.1 eV of the edge, that vertical distance falls to about 0.09 eV.", "The remaining notes are on the crystal's structure and ground state.", "Its volume ends 6% smaller than in the measured structure from which it began. The calculation leaves out thermal and zero-point expansion."], "on_the_method": {"known_error": "We have no test on crystals of molecules or on bands as narrow as its electrons' and holes', whose masses depend strongly on the functional, and whose real carriers often hop as small polarons."}}, "run_times": {"this_property": ["r²SCAN+rVV10 single point with band energies, 5 runs (21 atoms, 60 k-points): from 5 s (bands at 2 k-points) to 14 s (bands at 320 k-points) on 16 vCPUs (AMD EPYC), summing to 55 s.", "BoltzTraP2, band interpolation and Boltzmann transport (21 atoms, 4 bands, 419 irreducible k-points): 5 s on 4 vCPUs (AMD EPYC).", "Together these used 15 vCPU-minutes."]}}